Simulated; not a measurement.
{"material": "amorphous SiO₂/largely crystalline HfO₂ with an oxide layer of 50% Al and 50% Ca, at 3.6×10¹⁴ cations/cm²", "family": "thinner and thicker dipole layers between amorphous silica and largely crystalline hafnia", "design": {"dopant": "Al", "codopant": "Ca", "share": 50, "cations": 4}, "added_cations_1e14_per_cm2": {"Al": 1.81, "Ca": 1.81}, "method": "Learned potentials made this structure. NEP89 quenched the two films, and PET-MAD relaxed them, and then, with every mass set to 25 u, melted the middle of the stack at 5000 K, held it at 3200 K for 4.5 ps, cooled it to 1400 K in 9 ps and then to 100 K, and relaxed it. r²SCAN at 500 eV (PAW, Γ point, dipole correction) then relaxed it for up to 12 steps, towards 0.12 eV/Å. Atoms tagged 0 stayed where the potentials put them, and those tagged 2 moved as one body. The undoped stacks' and crystalline oxides' values were calculated beforehand in the DFT code, with the same PAW files. A threshold shift is the vacuum step of a blank, which is the same stack with a layer of HfO₂, less this stack's. The blank's layer has as many cations as this one. What HSE06 adds to the blank is taken from a blank with eight. No cell was tested for whether bonds still join the silica to the hafnia.", "check_against_measurements": "At this dose the method failed its check. With La, Al and Y, mean shifts from the blank were 0.165 V off, where predicting no shift gives 0.166, though the three came out in the measured order. From the stack with no layer, which wasn't the check's zero, they were 0.05 V off. The measured values were interpolated or scaled from other doses, and the other elements and quantities are unchecked at this one. Measured with Al alone, in other stacks: +40 mV for each 10¹⁴/cm² (Suarez-Segovia et al., IEEE Electron Device Letters), and +0.12 V for 0.56 nm of its oxide (Zheng et al., IEEE Transactions on Electron Devices, 2022). No measured shift was compared for Ca.", "limits": "There is no silicon channel, gate metal or fixed charge, and the layer was put at the interface by hand. The potentials have no explicit long-range electrostatics. PET-MAD's energies favour large dipoles more than r²SCAN's do, so it probably exaggerates differences between layers. The slab's free faces can set its gap. The melt's height is fixed by an assumed volume for each oxide, which the added thickness mostly repeats.", "note": "This is one small glass. Its step scatters from glass to glass by 0.6 to 1.2 V, depending on the layer, so only the mean of many is a prediction. A state's shares are as the DFT code divides it among the atoms, and another division would give other shares.", "zero_of_the_shifts": "The blank only adds HfO₂ to HfO₂, which should shift nothing, yet its vacuum step lies 0.21 ± 0.05 V from that of the stack with no layer, for an unknown cause. So the zero of these shifts is unsure by about that much, and those from the blank were mostly more negative than the measured ones.", "threshold_shift_of_all_cells_V": {"mean": -0.305, "standard_error": 0.076, "cells": 128, "mean_from_the_stack_with_no_layer": -0.091}, "r2SCAN": {"vacuum_step_hafnia_less_silica_eV": -1.099, "slab_gap_eV": 4.317, "highest_filled_state_shares": {"Si": 0.03, "O": 0.94, "Hf": 0.0, "Al": 0.0, "Ca": 0.03}, "lowest_empty_state_shares": {"Si": 0.02, "O": 0.44, "Hf": 0.53, "Al": 0.0, "Ca": 0.0}, "threshold_shift_V": -0.594, "largest_force_left_eV_per_angstrom": 0.069, "dopants": {"Al": {"effective_coordination_number": 3.87, "oxygen_bond_angstrom": 1.757, "share_of_its_oxygens_on_Si": 0.62, "share_of_its_oxygens_on_Hf": 0.5}, "Ca": {"effective_coordination_number": 4.68, "oxygen_bond_angstrom": 2.301, "share_of_its_oxygens_on_Si": 0.6, "share_of_its_oxygens_on_Hf": 0.5}}, "Si_O_Si_bridges": 41, "oxygens_on_one_Si": 15, "O_O_bonds": 0}, "structure_from_the_learned_potentials": {"cell_angstrom": [10.5, 10.5, 28.0], "elements": "Si Si O O O Si O Si Si O O Si O O Si O O O O O O Si O O Si Si Si Si O O O Si O O O O Si O Si O O O O O Si O O O Si O O Si O Si O O Si O O O Si O Si O O O O O Si O Si O Hf O Hf O O O O O O O O O Hf Hf Hf Hf O O O O O O O Hf Hf Hf O O O O O Hf Hf O O O O Hf O Hf O O O Hf O Hf Hf O Hf O O Hf O O O O Hf Hf Hf O Hf O O O O O Hf O Hf O O O Al O O O Ca Ca O Al O", "tags": "110100111011100001001011010000100110001000000011011111000101111100111011111111111121212121222112112221222221222212122122121212212121112121111222111111111", "positions_angstrom": [[9.514, 7.941, 13.123], [5.604, 7.457, 9.654], [6.332, 1.3, 5.41], [3.612, 1.373, 14.287], [5.314, 8.679, 8.618], [4.929, 1.329, 6.264], [5.768, 1.449, 12.676], [8.482, 3.916, 10.759], [0.45, 9.788, 14.913], [9.841, 3.925, 7.137], [7.956, 4.832, 12.05], [7.362, 1.33, 12.193], [1.756, 3.614, 11.764], [1.359, 10.039, 5.657], [8.41, 9.022, 7.604], [3.289, 8.158, 5.837], [5.456, 6.79, 6.633], [8.814, 8.326, 11.735], [3.045, 9.826, 7.85], [9.927, 9.384, 7.175], [4.378, 6.526, 10.218], [8.284, 3.799, 7.599], [4.25, 10.396, 10.159], [9.619, 9.171, 14.19], [10.483, 0.13, 6.302], [9.601, 9.008, 17.723], [7.74, 1.018, 6.184], [6.879, 6.454, 7.328], [4.402, 2.863, 6.344], [0.426, 1.409, 7.172], [3.351, 8.184, 13.053], [3.821, 6.833, 6.616], [3.861, 0.31, 5.574], [3.901, 5.089, 16.597], [10.428, 4.943, 13.311], [8.003, 7.577, 6.999], [0.567, 2.962, 7.563], [3.082, 6.84, 8.094], [0.997, 3.999, 10.392], [7.867, 2.301, 7.171], [8.279, 9.181, 9.196], [9.19, 0.723, 5.431], [6.716, 6.516, 8.947], [3.444, 5.372, 5.99], [4.472, 10.071, 8.623], [1.948, 3.514, 6.989], [6.05, 2.469, 15.064], [1.606, 8.585, 14.924], [2.856, 9.693, 6.219], [8.109, 8.58, 17.143], [7.958, 2.445, 11.202], [3.301, 5.746, 9.24], [6.357, 8.174, 10.924], [8.875, 4.978, 13.402], [8.104, 3.951, 9.191], [0.556, 2.949, 9.181], [3.469, 4.04, 6.939], [9.377, 7.918, 19.027], [7.447, 10.14, 6.966], [8.288, 1.248, 13.5], [5.242, 1.325, 14.262], [0.55, 7.595, 12.762], [2.134, 1.76, 14.885], [1.981, 3.35, 14.619], [3.98, 4.497, 8.444], [5.157, 0.792, 7.797], [1.89, 5.275, 9.85], [7.35, 10.451, 11.348], [1.98, 7.574, 13.558], [7.414, 4.981, 6.903], [7.761, 9.034, 10.726], [8.592, 6.673, 13.856], [7.619, 6.804, 18.442], [9.481, 10.466, 18.541], [7.515, 1.448, 18.461], [2.483, 5.298, 18.675], [9.864, 2.3, 16.421], [6.086, 5.252, 15.054], [0.433, 7.947, 17.305], [2.427, 7.834, 18.93], [2.313, 6.004, 13.878], [5.858, 2.526, 18.972], [2.379, 9.537, 22.581], [5.868, 7.811, 18.844], [2.377, 2.853, 21.056], [4.206, 6.469, 18.381], [5.876, 8.102, 21.061], [8.196, 2.076, 15.289], [4.127, 6.698, 20.575], [2.2, 2.634, 18.844], [9.378, 9.533, 22.586], [7.627, 9.22, 20.769], [2.376, 1.476, 22.528], [9.366, 5.398, 18.849], [1.09, 0.636, 14.256], [4.129, 0.187, 22.153], [2.454, 3.812, 17.177], [9.285, 4.153, 17.288], [2.377, 6.727, 22.531], [0.627, 9.22, 20.766], [0.63, 6.699, 20.574], [6.298, 7.846, 15.466], [0.627, 3.97, 20.763], [5.877, 2.853, 21.056], [7.628, 0.186, 22.154], [2.375, 4.285, 22.582], [7.626, 6.7, 20.575], [8.45, 4.045, 14.64], [4.126, 1.449, 20.572], [7.628, 5.436, 22.154], [0.63, 1.448, 20.57], [9.378, 2.852, 21.055], [7.495, 3.13, 17.091], [5.879, 4.281, 22.585], [5.997, 0.083, 18.44], [4.127, 5.437, 22.157], [7.629, 1.448, 20.571], [2.385, 8.992, 17.257], [0.628, 5.436, 22.154], [9.378, 6.723, 22.529], [0.547, 1.307, 18.168], [4.128, 3.971, 20.768], [8.244, 5.896, 16.663], [9.378, 8.102, 21.06], [9.433, 2.638, 18.87], [4.13, 9.223, 20.764], [9.377, 1.472, 22.524], [0.661, 4.839, 16.978], [2.378, 8.103, 21.059], [4.166, 1.13, 18.416], [0.628, 0.187, 22.152], [5.662, 10.329, 14.686], [6.142, 9.567, 16.536], [7.553, 0.584, 16.505], [5.877, 9.531, 22.59], [4.1, 10.157, 16.933], [9.378, 4.283, 22.583], [2.161, 0.048, 18.539], [5.674, 4.005, 16.598], [4.214, 2.618, 17.034], [0.697, 6.339, 18.56], [5.878, 1.471, 22.523], [7.628, 3.971, 20.766], [5.875, 6.722, 22.531], [1.561, 4.454, 13.314], [6.002, 5.387, 18.121], [9.998, 4.45, 10.784], [0.159, 10.098, 16.49], [4.681, 9.728, 12.093], [4.368, 6.663, 14.85], [1.882, 1.756, 16.493], [7.333, 6.47, 15.284], [3.76, 7.618, 16.799]]}, "structure_after_r2SCAN": {"cell_angstrom": [10.5, 10.5, 28.0], "elements": "Si Si O O O Si O Si Si O O Si O O Si O O O O O O Si O O Si Si Si Si O O O Si O O O O Si O Si O O O O O Si O O O Si O O Si O Si O O Si O O O Si O Si O O O O O Si O Si O Hf O Hf O O O O O O O O O Hf Hf Hf Hf O O O O O O O Hf Hf Hf O O O O O Hf Hf O O O O Hf O Hf O O O Hf O Hf Hf O Hf O O Hf O O O O Hf Hf Hf O Hf O O O O O Hf O Hf O O O Al O O O Ca Ca O Al O", "tags": "110100111011100001001011010000100110001000000011011111000101111100111011111111111121212121222112112221222221222212122122121212212121112121111222111111111", "positions_angstrom": [[9.613, 7.983, 13.0], [5.606, 7.46, 9.655], [6.332, 1.3, 5.41], [3.688, 1.529, 14.088], [5.314, 8.679, 8.618], [4.929, 1.329, 6.264], [5.864, 1.606, 12.521], [8.551, 3.923, 10.731], [0.531, 9.894, 14.736], [9.841, 3.925, 7.137], [8.001, 4.788, 12.04], [7.451, 1.357, 12.106], [1.783, 3.611, 11.728], [1.359, 10.039, 5.657], [8.41, 9.022, 7.604], [3.289, 8.158, 5.837], [5.456, 6.79, 6.633], [8.866, 8.313, 11.633], [3.045, 9.826, 7.85], [9.927, 9.384, 7.175], [4.39, 6.518, 10.218], [8.284, 3.799, 7.599], [4.262, 10.418, 10.148], [9.713, 9.25, 14.018], [10.483, 0.13, 6.302], [9.658, 9.102, 17.53], [7.74, 1.018, 6.184], [6.879, 6.454, 7.328], [4.402, 2.863, 6.344], [0.426, 1.409, 7.172], [3.44, 8.258, 12.912], [3.821, 6.833, 6.616], [3.861, 0.31, 5.574], [3.98, 5.202, 16.413], [10.508, 5.042, 13.211], [8.003, 7.577, 6.999], [0.567, 2.962, 7.563], [3.082, 6.84, 8.094], [1.019, 4.012, 10.365], [7.867, 2.301, 7.171], [8.279, 9.181, 9.196], [9.19, 0.723, 5.431], [6.716, 6.516, 8.947], [3.444, 5.372, 5.99], [4.472, 10.071, 8.623], [1.948, 3.514, 6.989], [6.142, 2.59, 14.902], [1.686, 8.694, 14.749], [2.856, 9.693, 6.219], [8.157, 8.685, 16.965], [8.148, 2.402, 11.113], [3.314, 5.75, 9.238], [6.366, 8.164, 10.927], [8.961, 5.036, 13.346], [8.104, 3.951, 9.191], [0.556, 2.949, 9.181], [3.469, 4.04, 6.939], [9.448, 8.007, 18.83], [7.447, 10.14, 6.966], [8.368, 1.27, 13.414], [5.317, 1.473, 14.094], [0.645, 7.67, 12.6], [2.215, 1.857, 14.732], [2.058, 3.468, 14.548], [3.98, 4.497, 8.444], [5.157, 0.792, 7.797], [1.901, 5.293, 9.835], [7.347, 10.434, 11.347], [2.064, 7.663, 13.412], [7.414, 4.981, 6.903], [7.762, 9.026, 10.709], [8.684, 6.736, 13.745], [7.671, 6.918, 18.264], [9.556, 10.545, 18.363], [7.545, 1.549, 18.294], [2.543, 5.398, 18.472], [9.952, 2.364, 16.283], [6.193, 5.352, 14.889], [0.488, 8.042, 17.106], [2.488, 7.927, 18.727], [2.387, 6.096, 13.747], [5.902, 2.645, 18.774], [2.432, 9.632, 22.387], [5.917, 7.929, 18.646], [2.43, 2.947, 20.861], [4.258, 6.576, 18.184], [5.93, 8.196, 20.867], [8.285, 2.134, 15.175], [4.18, 6.793, 20.381], [2.276, 2.73, 18.645], [9.432, 9.628, 22.391], [7.68, 9.315, 20.574], [2.43, 1.571, 22.334], [9.419, 5.495, 18.664], [1.174, 0.742, 14.078], [4.182, 0.282, 21.958], [2.516, 3.927, 16.97], [9.345, 4.267, 17.097], [2.431, 6.822, 22.336], [0.68, 9.315, 20.571], [0.683, 6.794, 20.38], [6.354, 7.969, 15.266], [0.68, 4.065, 20.568], [5.93, 2.948, 20.861], [7.682, 0.281, 21.96], [2.428, 4.38, 22.388], [7.679, 6.795, 20.38], [8.602, 4.129, 14.623], [4.179, 1.544, 20.377], [7.681, 5.531, 21.96], [0.683, 1.543, 20.375], [9.431, 2.947, 20.861], [7.567, 3.218, 16.934], [5.932, 4.376, 22.39], [6.021, 0.198, 18.253], [4.18, 5.531, 21.962], [7.682, 1.543, 20.376], [2.448, 9.097, 17.072], [0.681, 5.531, 21.959], [9.431, 6.818, 22.334], [0.591, 1.41, 17.996], [4.181, 4.066, 20.573], [8.305, 6.024, 16.5], [9.431, 8.197, 20.865], [9.487, 2.738, 18.693], [4.184, 9.318, 20.57], [9.431, 1.567, 22.33], [0.716, 4.945, 16.793], [2.432, 8.198, 20.864], [4.175, 1.247, 18.215], [0.682, 0.282, 21.957], [5.711, 10.464, 14.5], [6.168, 9.675, 16.36], [7.606, 0.664, 16.35], [5.93, 9.625, 22.395], [4.141, 10.284, 16.726], [9.431, 4.378, 22.388], [2.219, 0.133, 18.36], [5.753, 4.109, 16.44], [4.278, 2.737, 16.833], [0.748, 6.432, 18.371], [5.932, 1.566, 22.328], [7.681, 4.066, 20.571], [5.928, 6.817, 22.336], [1.633, 4.545, 13.226], [6.067, 5.506, 17.945], [10.035, 4.531, 10.722], [0.208, 10.2, 16.297], [4.779, 9.827, 12.082], [4.46, 6.742, 14.665], [1.977, 1.804, 16.332], [7.393, 6.602, 15.134], [3.847, 7.743, 16.602]]}, "run_times": ["melt and quench of 2 cells with the learned potential PET-MAD, 64 runs (153 atoms): 3,004 to 7,152 s each on 4 vCPUs (AMD EPYC).", "r²SCAN relaxation, 128 runs (153 atoms): 80 to 699 s each on 16 vCPUs (AMD EPYC, Intel Xeon).", "HSE06 single point, 4 runs (153 atoms): 375 to 753 s each on 16 vCPUs (AMD EPYC, Intel Xeon)."]}